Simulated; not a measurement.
{"formula": "Mg2Ru3Ga5", "space_group": "C2/c", "property": "orbital make-up of the electronic states", "method": {"name": "r²SCAN, with Löwdin's projections of the states", "program": "our DFT code", "known_error": "In our tests on 61 crystals, our DFT code and VASP agreed within 0.05 eV on a centre and 1 point on a share nine times in ten, but another choice of orbitals often changes a share by 10 to 60% of itself, and typically moves a centre by 0.1 eV, or by 0.3 for an early metal's d and 0.7 for a metal's p."}, "notes": ["Our DFT code projects the states on free atoms' orbitals, made orthogonal by Löwdin's method, and our own script averages over energy, so counts and shares are approximate.", "A shell's centre is the mean energy of the middle 80% of its filled states, over all its element's atoms, and its marks are the means around their 10% and 90% points. Its count includes its share of the bonds, so a formally empty shell has one too.", "Energies are from the Fermi level, and states are counted down to −12 eV, or −17 for Ga 4s and Ga 4p. A shell may have gaps between its marks, so its centre is a mean and needn't be a level. Weight in a distant band can pull a mark far out, and the centre too.", "Densities of states are of both spins, and are converged to about 5%, except beside narrow peaks and in dips. Those at the Fermi level are averaged over about 0.1 eV, so beside a steep edge they take in its tail.", "The rest of the states lies in shells that aren't named, such as most elements' outer s, or in no orbital, as between the atoms. Most metals' empty p shells aren't projected on, so their neighbours' counts and shares take in part of that weight."], "structure": {"cell": {"a": 9.257, "b": 12.126, "c": 5.58, "beta": 99.69}, "sites": [["Mg", "8f", 0.1212, 0.2294, 0.1093], ["Ru", "4e", 0, 0.4754, 0.25], ["Ru", "8f", 0.1525, 0.1455, 0.6128], ["Ga", "4e", 0, 0.0163, 0.25], ["Ga", "8f", 0.1154, 0.3472, 0.6], ["Ga", "8f", 0.2269, 0.4637, 0.0353]], "relaxed_in": "r²SCAN", "starting_structure": "a calculated one from the Alexandria database"}, "values": {"filled_shells": {"Ru 4d": {"electrons_per_atom": 7.6, "centre_eV": -2.23, "lower_mark_eV": -4.6, "upper_mark_eV": -0.8}, "Ga 4s": {"electrons_per_atom": 1.1, "centre_eV": -6.92, "lower_mark_eV": -10.0, "upper_mark_eV": -2.7}, "Ga 4p": {"electrons_per_atom": 2.2, "centre_eV": -3.84, "lower_mark_eV": -8.2, "upper_mark_eV": -1.0}}, "states_at_the_fermi_level_per_eV_per_atom": 0.37, "mean_states_per_eV_per_atom_in_ranges_from_the_fermi_level": {"−1.5 to 0 eV": 0.6, "−0.3 to 0 eV": 0.29, "0 to 0.3 eV": 0.4, "0 to 1.5 eV": 0.38}, "shares_at_the_fermi_level_percent": {"Ru 4d": 54, "Ga 4p": 30, "Ga 4s": 6, "the rest": 10}, "states_at_the_fermi_level_per_eV_per_atom_of_its_element": {"Ru 4d": 0.66, "Ga 4s": 0.043, "Ga 4p": 0.22}}, "ground_state": {"method": "r²SCAN", "program": "our DFT code", "energy_above_hull_meV_per_atom": 79, "magnetic_order": "none"}, "notes_on_the_results": {"notes": ["Within 1.5 eV of the Fermi level the density of states, per eV and atom and averaged over about 0.1 eV, is highest (1.04) at −1.20 eV. Within 1.5 eV of the Fermi level it is lowest (0.29) at −0.15 eV."]}, "run_times": {"this_property": ["Our DFT code, r²SCAN single point with density of states (20 atoms, 175 k-points, 972-point k-mesh for the density of states): 3.2 min on 16 vCPUs (Intel Xeon)."]}}